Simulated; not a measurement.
{"formula": "NiRhAl2", "space_group": "P4/mmm", "property": "plasma frequency and Fermi velocity", "method": {"name": "r²SCAN", "program": "The DFT code and BoltzTraP2 26.3.1", "known_error": "In our tests on 28 metals, its plasma frequencies missed the measured ones by 13% in the median and were mostly too high, most of all in the magnets Fe and FeSn, at 1.7 and 2.6 times the measured."}, "notes": ["BoltzTraP2 interpolated the bands from 2304 irreducible k-points. The sums over the Fermi surface are at 300 K, without spin–orbit coupling. The plasma frequency is Drude's, unscreened. All electrons are taken to have one mean free path λ, which isn't calculated. Correlations that make electrons heavier are left out."], "caution": "The crystal's structure or ground state is in some doubt; see the notes after the results.", "values": {"plasma_frequency_eV": 6.06, "rms_fermi_velocity_1e5_m_per_s": 5.91, "resistivity_times_mean_free_path_1e-16_ohm_m2": 8.56, "lowest_plasma_frequency_eV": 4.68, "highest_plasma_frequency_eV": 6.64, "resistivity_times_mean_free_path_along_best_axis_1e-16_ohm_m2": 6.97, "resistivity_times_mean_free_path_along_worst_axis_1e-16_ohm_m2": 15.8}, "structure": {"cell": {"a": 4.171, "c": 2.899}, "sites": [["Ni", "1a", 0, 0, 0], ["Rh", "1c", 0.5, 0.5, 0], ["Al", "2e", 0, 0.5, 0.5]], "relaxed_in": "r²SCAN", "starting_structure": "a calculated one from the Alexandria database"}, "ground_state": {"method": "r²SCAN", "program": "dft", "energy_above_hull_meV_per_atom": 48, "magnetic_order": "none"}, "notes_on_the_results": {"notes": ["The plasma frequency is 6.64 eV in the ab plane and 4.68 along c, with a root mean square of 6.06. On their own k-mesh, these sums have 0.51 states per eV and atom at the Fermi level.", "The resistivity times λ is 6.97 × 10⁻¹⁶ Ω m² in the ab plane and 15.8 along c, with a harmonic mean of 8.56.", "The remaining notes are on the crystal's structure and ground state.", "Another structure of this formula, one built by analogy with a form of CoNiAl₂, in space group P4/mmm too but with its atoms arranged differently, lies 24 meV per atom below the crystal."]}, "run_times": {"this_property": ["r²SCAN single point with band energies, 6 runs (4 atoms, 882 k-points): from 9 s (bands at 150 k-points) to 17 s (bands at 357 k-points) on 4 vCPUs, summing to 70 s.", "r²SCAN single point with band energies (4 atoms, 882 k-points, bands at 2,304 k-points): 9 s on 16 vCPUs (Intel Xeon).", "BoltzTraP2, band interpolation and Boltzmann transport, 4 runs (4 atoms, 3 bands): from 7 s (150 irreducible k-points) to 39 s (2,304 irreducible k-points) on 4 vCPUs (AMD EPYC), summing to 61 s.", "Together these used 11 vCPU-minutes."]}}